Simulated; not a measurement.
{"formula": "CoRh2Ir", "space_group": "Pmmm", "property": "relaxed structure and formation energy", "method": {"name": "r²SCAN", "program": "dft", "known_error": "On magnetic metals in our tests, it missed measured formation enthalpies by 0.08 eV per atom and volumes by 2% on average. Its competing phases and elements may have used any of our builds. Put on one zero, their energies agreed within 0.13 meV per atom in nine of ten, but about one magnetic run in fifty ended in another state."}, "notes": ["A learned potential took the relaxation's first steps, and DFT finished it. No distortion of lower symmetry was looked for, except any that an order of spins or orbitals brings, so the crystal may be unstable against one.", "The values with spin–orbit coupling rest on a further run, with no atom moved and the spins started along c. All the others leave it out.", "The hull is built from a list of measured and predicted phases of these elements, in the same method. Most of those were relaxed by a learned potential and then loosely by DFT, which in a few left the potential's cell as it was.", "In our tests the cohesive energies of 22 transition metals missed by 0.4 eV per atom on average, and a compound carries its elements' errors in proportion.", "The states at the Fermi level are averaged over about 0.1 eV.", "The formation energy is relative to ferromagnetic fcc Co (lower in r²SCAN than its usual form), fcc Rh and fcc Ir.", "Our list of phases has no other structure of this formula, so none was compared.", "r²SCAN puts the magnetic metals Cr, Fe and Co too low in energy beside many of their compounds, so one that has been made can seem unstable, most of all where that element is among its competing phases. In our tests, the formation energies of CoSb, Co₂P, Zr₂Co, HfCo₂, FeGe, FeSi and Cr₃Si lay about 0.1 to 0.2 eV per atom above measured ones, but those of Pt's alloys with Cr or Fe (CrPt₃, FePt, FePt₃ and Fe₃Pt) lay about as far below.", "r²SCAN can give a metal moments that are too large, or that the real one lacks, and can choose the wrong order."], "structure": {"cell": {"a": 2.673, "b": 3.766, "c": 5.276}, "sites": [["Co", "1a", 0, 0, 0], ["Rh", "2t", 0.5, 0.5, 0.2447], ["Ir", "1c", 0, 0, 0.5]], "relaxed_in": "r²SCAN", "before_relaxation": {"source": "a calculated one from the Alexandria database", "space_group": "Pmmm", "cell": {"a": 2.694, "b": 3.775, "c": 5.335}, "sites": [["Co", "1a", 0, 0, 0], ["Rh", "2t", 0.5, 0.5, 0.2442], ["Ir", "1c", 0, 0, 0.5]]}}, "values": {"formation_energy_eV_per_atom": 0.03, "energy_above_hull_meV_per_atom": 58, "cohesive_energy_eV_per_atom": 5.65, "band_gap_eV": 0.0, "states_at_fermi_level_per_eV_per_atom": 1.15, "unenhanced_sommerfeld_coefficient_mJ_per_K2_per_mol_of_atoms": 2.72, "density_g_per_cm3": 14.29, "volume_Å3_per_atom": 13.27, "magnetic_order": "antiferromagnetic", "kind_of_order_is_decided_in_this_method": true, "net_moment_μB_per_formula_unit": 0.0, "formation_energy_with_spin_orbit_eV_per_atom": 0.021, "band_gap_with_spin_orbit_eV": 0.0, "states_at_fermi_level_with_spin_orbit_per_eV_per_atom": 1.15, "dimensions_of_bonding": 3, "is_polar": false, "nearest_neighbours_Å": {"Rh–Rh": 2.58, "Co–Ir": 2.64}, "neighbours": {"Co": "2 Ir at 2.64 Å, 8 Rh at 2.65 Å and 2 Co at 2.67 Å [cuboctahedron]", "Rh": "4 Rh (1 at 2.58, 2 at 2.67 and 1 at 2.69 Å), 4 Co at 2.65 Å and 4 Ir at 2.67 Å [cuboctahedron]", "Ir": "2 Co at 2.64 Å, 2 Ir at 2.67 Å and 8 Rh at 2.67 Å [cuboctahedron]"}, "lowest_mixture_of_other_formulas": [{"formula": "Co7Rh6", "space_group": "R-3m", "share_of_atoms": 0.464, "formation_energy_eV_per_atom": -0.029, "structure_is_from": "our own calculations"}, {"formula": "Rh4Ir5", "space_group": "I4/mmm", "share_of_atoms": 0.321, "formation_energy_eV_per_atom": -0.028, "structure_is_from": "OQMD"}, {"formula": "Rh2Ir", "space_group": "Immm", "share_of_atoms": 0.214, "formation_energy_eV_per_atom": -0.025, "structure_is_from": "Alexandria"}], "energy_above_that_mixture_meV_per_atom": 58}, "run_times": {"relaxation_and_ground_state": ["The learned potential PET-OMat, first guess at the structure, which DFT may not use (4 atoms): 10 s on 4 vCPUs (Intel Xeon).", "r²SCAN single point, 14 runs: from 5 s (4 atoms, 600 k-points, light settings) to 25 s (8 atoms, 320 k-points, spin-polarised, light settings) on 4 vCPUs, summing to 3.5 min.", "r²SCAN single point, 2 runs (spin-polarised): 15 s (16 atoms, 192 k-points, light settings) and 32 s (8 atoms, 2,000 k-points) on 16 vCPUs (Intel Xeon).", "r²SCAN relaxation, 5 runs (spin-polarised): from 9 s (4 atoms, 700 k-points, 6 steps) to 37 s (4 atoms, 3,888 k-points, 6 steps) on 16 vCPUs (Intel Xeon), summing to 1.7 min.", "r²SCAN single point with band energies (8 atoms, 2,000 k-points, bands at 359 k-points, spin-polarised): 41 s on 16 vCPUs (Intel Xeon).", "r²SCAN single point with density of states (8 atoms, 192 k-points, 1,536-point k-mesh for the density of states, spin-polarised): 19 s on 16 vCPUs (Intel Xeon).", "r²SCAN+SOC single point with density of states (8 atoms, 192 k-points, 1,536-point k-mesh for the density of states): 38 s on 16 vCPUs (Intel Xeon).", "Together these used 81 vCPU-minutes."]}}